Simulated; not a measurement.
{"formula": "C9H14CuF3O3S", "space_group": "P-1", "property": "spin–orbit splittings at the band edges", "method": {"name": "r²SCAN with spin–orbit coupling", "program": "dft", "known_error": "In our tests on 11 semiconductors with no atom heavier than tellurium, r²SCAN's split-off energies were typically 5% under the measured ones (in Carrier and Wei, arXiv:cond-mat/0403409), while its gaps are usually too narrow, and its spin splittings have had only one test against measurement (Sakano et al., arXiv:1205.3005)."}, "notes": ["The bands, and so the gap, were made self-consistent with spin–orbit coupling, with no atom moved.", "The crystal has an inversion, which with time reversal keeps every level twofold, so no band's spins are split.", "Coordinates of k are in the reciprocal axes of the conventional cell.", "The remaining notes are on the crystal's structure and ground state.", "r²SCAN binds monovalent Cu in oxides too weakly against divalent Cu and the metal, by about 0.1 eV for each Cu atom in our test against measurement. So it makes Cu₂O unstable against CuO and Cu, though the real one is stable.", "r²SCAN+rVV10 puts Cu's and Ag's filled d levels too high, so such a compound's gap is typically 0.6 to 1.1 eV too narrow, and can close."], "values": {"r²SCAN_gap_without_the_coupling_eV": 4.18, "r²SCAN_gap_with_the_coupling_eV": 4.17, "valence_top_at": "near k = (0.42, 0, 0.5)", "conduction_bottom_at": "zone-boundary point k = (0, 0.5, −0.5)", "valence_spin_splitting_meV": 0, "valence_spin_splitting_coefficient_α_eV_Å": 0, "conduction_spin_splitting_meV": 0, "conduction_spin_splitting_coefficient_α_eV_Å": 0}, "structure": {"cell": {"a": 4.962, "b": 10.735, "c": 11.194, "alpha": 89.83, "beta": 78.53, "gamma": 82.31}, "sites": [["Cu", "2i", 0.1464, 0.1237, 0.4107], ["H", "2i", 0.0602, 0.6758, 0.0537], ["H", "2i", 0.0262, 0.4935, 0.1958], ["H", "2i", 0.1235, 0.8826, 0.9691], ["H", "2i", 0.1467, 0.6775, 0.6236], ["H", "2i", 0.1737, 0.6664, 0.8959], ["H", "2i", 0.2062, 0.8702, 0.7176], ["H", "2i", 0.1922, 0.0029, 0.1441], ["H", "2i", 0.2164, 0.1226, 0.9512], ["H", "2i", 0.2543, 0.4484, 0.9785], ["H", "2i", 0.3011, 0.3999, 0.3507], ["H", "2i", 0.3847, 0.4982, 0.1604], ["H", "2i", 0.3935, 0.1262, 0.1385], ["H", "2i", 0.4442, 0.3115, 0.0181], ["H", "2i", 0.4648, 0.2816, 0.2431], ["C", "2i", -0.0021, 0.1606, 0.2607], ["C", "2i", 0.0054, 0.3004, 0.0321], ["C", "2i", 0.0336, 0.2714, 0.3159], ["C", "2i", 0.0674, 0.1571, 0.0341], ["C", "2i", 0.1814, 0.1052, 0.1451], ["C", "2i", 0.2275, 0.4346, 0.1694], ["C", "2i", 0.2459, 0.3729, 0.0444], ["C", "2i", 0.2715, 0.345, 0.2733], ["C", "2i", 0.4068, 0.7315, 0.3071], ["O", "2i", 0.2517, 0.9392, 0.4408], ["O", "2i", 0.3351, 0.0695, 0.7222], ["O", "2i", 0.324, 0.1947, 0.5373], ["S", "2i", 0.484, 0.1331, 0.6227], ["F", "2i", 0.2691, 0.6625, 0.391], ["F", "2i", 0.2455, 0.7713, 0.2291], ["F", "2i", 0.3669, 0.3404, 0.7532]], "relaxed_in": "r²SCAN+rVV10", "starting_structure": "a measured one from the Crystallography Open Database"}, "ground_state": {"method": "r²SCAN+rVV10", "program": "dft", "energy_above_hull_meV_per_atom": 240, "magnetic_order": "none"}, "notes_on_the_results": {"notes": ["Without the coupling, neither edge is a threefold level that lies clear of the other bands, so no split-off energy is given.", "The remaining notes are on the crystal's structure and ground state.", "Its volume ends 6% smaller than in the measured structure from which it began. The calculation leaves out thermal and zero-point expansion."]}, "run_times": {"this_property": ["r²SCAN single point, 2 runs (62 atoms): 20 s (20 k-points) and 31 s (84 k-points) on 16 vCPUs (AMD EPYC).", "r²SCAN single point with band energies, 3 runs (62 atoms, 20 k-points): from 12 s (bands at 15 k-points) to 31 s (bands at 68 k-points) on 16 vCPUs (AMD EPYC), summing to 73 s.", "r²SCAN+SOC single point with band energies (62 atoms, 20 k-points, with a search for the band edges over many further k-points): 56 s on 16 vCPUs (AMD EPYC).", "Together these used 48 vCPU-minutes."]}}